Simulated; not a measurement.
{"formula": "Fr2PaTe3", "space_group": "C2/m", "property": "relaxed structure and formation energy", "method": {"name": "r²SCAN+rVV10", "program": "dft", "known_error": "On compounds of Pa to Cm in our tests, with or without rVV10, it missed over 50 measured formation enthalpies by 0.07 to 0.08 eV per atom and 147 volumes by 2.2% on average."}, "notes": ["A learned potential took the relaxation's first steps, and DFT finished it. No distortion of lower symmetry was looked for, except any that an order of spins or orbitals brings, so the crystal may be unstable against one.", "The values with spin–orbit coupling rest on a further run, with no atom moved and the spins started along c. All the others leave it out. With Pa to Cm we haven't tested the coupling's effect on the formation energy against measurement, and it can differ much between functionals and between programs.", "The hull is built from a list of measured and predicted phases of these elements, in the same method. Most of those were relaxed by a learned potential and then loosely by DFT, which in a few left the potential's cell as it was.", "A label such as Fr1 counts that element's sites, in the structure's order.", "Our list of phases has no other structure of this formula, so none was compared.", "Nearly all the compounds of Fr from which the hull is built are copies of like elements' compounds, so a missing competing phase is likelier than usual.", "Few compounds of Pa have been made, so a missing competing phase is likelier than usual.", "A partly filled 5f shell has several states in r²SCAN, and a calculation can end in one that is up to 0.1 eV per atom above the lowest, with another gap and another ranking of the magnetic orders.", "The moments on protactinium are the spins alone, without the orbital moment, which opposes the spin and is usually as large or larger. The real moments on protactinium, and their order, may be quite different, or they may vanish.", "Francium and protactinium have no stable isotopes, so this crystal is radioactive.", "With moments on an open 5f shell, the gap in r²SCAN+rVV10 was typically one to two thirds of HSE06's in our tests, both without spin–orbit coupling, which may narrow them.", "With spin–orbit coupling a gap in r²SCAN+rVV10 is usually too narrow, so it needn't be nearer the real one than the gap without.", "r²SCAN+rVV10 can choose the wrong magnetic order, or give one to a crystal that really has none."], "structure": {"cell": {"a": 8.418, "b": 14.486, "c": 9.424, "beta": 107.4}, "sites": [["Fr", "2a", 0, 0, 0], ["Fr", "2d", 0, 0.5, 0.5], ["Fr", "4g", 0, 0.3553, 0], ["Pa", "4h", 0, 0.1688, 0.5], ["Te", "4i", 0.1754, 0, 0.6895], ["Te", "8j", 0.2353, 0.1958, 0.2997]], "relaxed_in": "r²SCAN+rVV10", "before_relaxation": {"source": "a guess, made by putting other elements into another crystal's structure, with its cell estimated from like compounds, by learned potentials and a fit to DFT's volumes", "space_group": "C2/m", "cell": {"a": 8.511, "b": 14.708, "c": 9.544, "beta": 107.78}, "sites": [["Fr", "2a", 0, 0, 0], ["Fr", "2d", 0, 0.5, 0.5], ["Fr", "4g", 0, 0.3516, 0], ["Pa", "4h", 0, 0.168, 0.5], ["Te", "4i", 0.181, 0, 0.6929], ["Te", "8j", 0.237, 0.1946, 0.3006]]}}, "values": {"formation_energy_eV_per_atom": -1.203, "energy_above_hull_meV_per_atom": 0, "band_gap_eV": 0.92, "gap_is_direct": false, "least_direct_gap_eV": 0.93, "density_g_per_cm3": 6.42, "volume_Å3_per_atom": 45.69, "magnetic_order": "antiferromagnetic", "kind_of_order_is_decided_in_this_method": true, "net_moment_μB_per_formula_unit": 0.0, "formation_energy_with_spin_orbit_eV_per_atom": -1.202, "band_gap_with_spin_orbit_eV": 0.69, "dimensions_of_bonding": 3, "is_polar": false, "nearest_neighbours_Å": {"Pa–Te": 3.13, "Fr–Te": 3.65}, "neighbours": {"Fr1": "6 Te (2 at 3.65 and 4 at 4.07 Å)", "Fr2": "6 Te (2 at 3.68 and 4 at 3.75 Å) [FrTe₆ octahedron, angles 80 to 100°]", "Fr3": "6 Te (2 at 3.73, 2 at 3.96 and 2 at 4.15 Å)", "Pa": "6 Te (2 at 3.13 and 4 at 3.14 Å) [PaTe₆ octahedron, angles 77 to 103°]", "Te1": "2 Pa at 3.13 Å (103° apart) and 4 Fr (1 at 3.65, 1 at 3.68 and 2 at 3.96 Å)", "Te2": "2 Pa at 3.14 Å (100° apart) and 4 Fr at 3.73 to 4.15 Å"}, "lowest_mixture_of_other_formulas": [{"formula": "Fr2Pa2Te5", "space_group": "Cmce", "share_of_atoms": 0.75, "formation_energy_eV_per_atom": -1.191, "structure_is_by_analogy": true}, {"formula": "Fr2Te", "space_group": "Pnma", "share_of_atoms": 0.25, "formation_energy_eV_per_atom": -1.177, "structure_is_by_analogy": true}], "energy_above_that_mixture_meV_per_atom": -15}, "notes_on_the_results": {"notes": ["Through its 6 Te, Pa shares edges with 3 Pa. That count leaves out Fr.", "The formation energy is relative to bcc Fr (a calculated form, as the solid has never been made), tetragonal Pa and trigonal Te.", "The relaxed crystal is itself among the listed phases, one built by analogy with a form of Cs₂PaTe₃.", "The band gap is indirect, from Γ to the zone-boundary point k = (0.5, 0.5, −0.5). The least direct gap lies at the zone-boundary point k = (0.5, 0.5, −0.5). Here k is in the reciprocal axes of the conventional cell.", "Spin–orbit coupling changes the gap by at most a third, and on average narrows the direct gaps by under a third of the least one, so the bands are taken not to be inverted by it."]}, "run_times": {"relaxation_and_ground_state": ["The learned potential PET-MAD, first guess at the structure, which DFT may not use (12 atoms): 10 s on 4 vCPUs (Intel Xeon).", "r²SCAN+rVV10 single point, 14 runs: from 40 s (12 atoms, 100 k-points, light settings) to 5.0 min (24 atoms, 50 k-points, spin-polarised, light settings) on 16 vCPUs (Intel Xeon), summing to 32 min.", "r²SCAN+rVV10 single point, 2 runs (24 atoms, 48 k-points, spin-polarised, light settings): 9.5 to 9.8 min each on 32 vCPUs (Intel Xeon).", "r²SCAN+rVV10 relaxation, 4 runs (12 atoms, spin-polarised): from 3.2 min (32 k-points, 2 steps) to 14 min (180 k-points, 5 steps) on 16 vCPUs (Intel Xeon), summing to 27 min.", "r²SCAN+rVV10 single point with band energies, 3 runs (12 atoms, spin-polarised): from 1.7 min (3×3×3 k-mesh, bands at 11 k-points) to 9.1 min (84 k-points, bands at 109 k-points) on 16 vCPUs (Intel Xeon), summing to 15 min.", "r²SCAN+rVV10+SOC single point with band energies, 2 runs (12 atoms, 3×3×3 k-mesh): 9.8 min (bands at 11 k-points) and 61 min (with a search for the band edges over many further k-points) on 16 vCPUs (Intel Xeon).", "Together these used 49 vCPU-hours."]}}